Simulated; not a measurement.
{"formula": "MgB2", "space_group": "P6/mmm", "property": "the elastic constants, and the bulk, shear and Young's moduli", "method": {"name": "small strains, starting from the crystal as relaxed in optB88-vdW", "program": "VASP 6.6.1", "run_in": "optB88-vdW", "as_run": ["VASP strained the relaxed crystal, in optB88-vdW."], "in_general": "The cell is strained slightly along each independent direction, its atoms are relaxed, and the elastic constants are read from the stresses, in the ground state's own method and magnetic order. The moduli are Hill's means for a dense polycrystal at 0 K. They say how a perfect crystal gives at first, and nothing of when it yields or breaks. Our DFT code, VASP or ABINIT gives the forces and stresses, and our own scripts fit the constants to them. Outside our DFT code they also relax the atoms, and they correct VASP's stress for its cutoff."}, "notes": ["VASP strained the relaxed crystal, in optB88-vdW."], "values": {"bulk_modulus_in_GPa": 148, "shear_modulus_in_GPa": 118, "Young's_modulus_in_GPa": 280}, "structure": {"cell": {"a": 3.074, "c": 3.512}, "sites": [["Mg", "1a", 0, 0, 0], ["B", "2d", "1/3", "2/3", 0.5]], "relaxed_in": "optB88-vdW", "starting_structure": "a measured one from the Crystallography Open Database"}, "notes_on_the_results": {"notes": ["Elastic constants in GPa (atoms relaxed under strains of about 2%, x along a and y in the plane of a and b): C₁₁ = 424, C₁₂ = 56.5, C₁₃ = 35.3, C₃₃ = 268, C₄₄ = 68.7.", "A polycrystal, by Hill's mean: bulk modulus 148 GPa, shear modulus 118 GPa, Young's modulus 280 GPa, Poisson's ratio 0.19."]}, "run_times": {"this_calculation": ["The learned potential PET-OMat, finite-difference Hessian to precondition DFT's relaxation, 4 runs (3 atoms): 1 to 11 s each on 4 vCPUs (AMD EPYC), summing to 23 s.", "VASP, optB88-vdW relaxation in a fixed cell for the elastic constants, 4 runs (3 atoms, 12,096 k-points): from 43 s (1 step) to 5.2 min (4 steps) on 16 vCPUs, summing to 11 min.", "Together these used 3.0 vCPU-hours."]}}